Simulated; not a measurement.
{"film": "amorphous In–Zn oxide (In:Zn = 1:1)", "defect": "one added H", "method": "Plane-wave PAW DFT in VASP 6.6.1, with the potentials In_d, Ga_d_GW, Zn, O and H, at 450 eV, in a periodic amorphous cell of about 72 metal atoms, made self-consistent at the one k-point (¼, ¼, ¼). Each run begins with a rough one in PBEsol, which in a charged cell gives a BRMIX warning, as it starts from neutral atoms. Every run is a single point at a structure that r²SCAN relaxed in our DFT code, in a cell that a learned potential had quenched. A defect's structure is a minimum from a search about one site. It needn't be the lowest there, nor its charge the stable one. The cell has one defect for about 100 O, and a uniform background cancels any charge. Its O are matched to the perfect film's by the least movement, which also names any vacant site, and a distance from the defect is from the nearest of that site and its H. r²SCAN and LAK are meta-GGAs, and HSE06 is a screened hybrid. A quadrupole coupling, as NMR sees it, is C_Q = eQV_zz/h, where V_zz is the largest principal value in size of the electric field gradient at the nucleus, with the atoms at rest and no spin. η is that tensor's asymmetry, from 0 to 1, and near 1 the sign of C_Q means little. Q is 2.85783 for ²H, −25.58 for ¹⁷O, 772 for ¹¹⁵In, 107 for ⁷¹Ga and 122 for ⁶⁷Zn, in mb (Pyykkö, Mol. Phys. 116, 1328, 2018), the last good to 8%. The cores are frozen, so their polarisation is left out. The atoms described are any H, any hydroxyl's O, the nearest metal to any H on metal and, where electrons are trapped, the nearby metal or pair of metals whose spheres gain most s electrons in r²SCAN. Beside an H, those must also match the metals that hold the electrons in our DFT code. If that leaves no O or no metal, the most changed one is added, which is that within 4 Å whose 1s level the defect moves most, up or down. In, Ga and Zn count as bonded to O within 2.65, 2.35 and 2.5 Å, and to H within 2.45, 2.2 and 2.25, and H to O within 1.3.", "film's_making": "The film is modelled by 7 cubic, periodic and stoichiometric cells of 162 atoms, with no surface and no hydrogen of their own. A learned potential cooled each from a melt, at 10 K/ps from 1,900 to 700 K, at no pressure. 5 more of this film's cells were dropped for beginning to crystallise. r²SCAN relaxed the cells to zero pressure, though a cube keeps a shear stress of about 1 GPa, and aged them: it put a vacancy (neutral, and +2) or a proton at each O, or a hydride beside each metal atom, relaxed, undid that and relaxed again, and kept any form that was over 0.04 eV lower with no O–O or metal–metal bond. A wider search can still find lower ones. A sputtered or ALD film isn't made so, and its structure may differ.", "known_errors": "Against PySCF's r²SCAN with all electrons in 11 small molecules, the gradients at In, Ga and Zn were on average 10 to 12% too small with the usual potentials, and 2 to 4% with semicore ones, which free the next s and p shells. With either they were about 4% too small at O, and 3% too large at H. In four cells of amorphous InGaZnO₄, semicore potentials raised In's by 10%, Ga's by 9% and Zn's by 4%. No value here is corrected for that. In five defects' cells with the usual potentials, a cutoff of 600 eV or four k-points moved an element's in r²SCAN by under 1% on average. No larger cell was tried, and no second code has repeated a film.", "lab_check": "Against seven measured couplings of Zn, Ga and O in crystalline oxides and hydroxides, r²SCAN's median miss was 20%, which misses our bar of 15%, LAK's 20% and HSE06's 18%. r²SCAN's were 20 to 26% too small at three Ga, 43% at the one Zn, and up to 17% too large at three O. With semicore potentials, which we tried afterwards, its median miss was 18%. We found none at In or H, or in a film.", "series": "Quadrupole couplings: added H atoms in amorphous In–Zn oxide (In:Zn = 1:1)", "cell": {"name": "cell 7, site 147", "atoms_with_no_defect": "In36 Zn36 O90", "side_Å": 12.81, "film's_density_g/cm³": 6.32}, "charge": "+1", "hydrogen_is": "a hydroxyl", "atoms_within_4_Å_of_the_defect_or_described_below,_by_their_numbers_in_this_cell,_xyz_in_Å": "H 162: 0.00 0.00 0.00; O 73: -0.85 0.29 0.40; O 79: 1.44 -0.16 -1.23; Zn 50: 0.07 1.88 1.35; Zn 60: -1.99 -0.60 -1.09; Zn 52: -1.59 -1.18 1.65; O 106: 1.92 0.93 1.55; O 147: 0.11 -1.96 1.93; Zn 38: 0.88 -1.95 -1.89; O 119: 0.07 2.84 -0.38; In 32: 1.17 1.73 -2.09; Zn 71: 2.96 0.05 -0.04; O 80: -1.01 -1.77 -2.24; In 2: 1.76 -0.91 2.62; O 110: -2.89 -1.78 0.27; Zn 37: 0.65 -3.42 0.92; O 92: -0.30 1.22 -3.46; O 138: -2.91 0.68 -2.23; O 81: 1.53 -3.44 -0.90; O 116: 3.53 -1.42 1.09", "nuclei": [{"nucleus": "²H of atom 162", "is": "a hydroxyl's H", "neighbours_(and_how_many_O_each_metal_has)": "nearest O at 0.987 and 1.90 Å; its O has Zn at 2.07 Å (4 O), Zn at 2.07 Å (4 O), Zn at 2.07 Å (4 O)", "C_Q_MHz": {"r²SCAN": 0.23, "LAK": 0.229, "HSE06": 0.232}, "η": {"r²SCAN": 0.08, "LAK": 0.09, "HSE06": 0.08}}, {"nucleus": "¹⁷O of atom 73", "is": "a hydroxyl's O", "neighbours_(and_how_many_O_each_metal_has)": "Zn at 2.07 Å (4 O), Zn at 2.07 Å (4 O), Zn at 2.07 Å (4 O); H at 0.987 Å", "from_the_defect_Å": 0.99, "in_the_perfect_film": "Zn at 1.98 Å (4 O), Zn at 1.99 Å (4 O), Zn at 2.04 Å (4 O), In at 2.24 Å (5 O)", "moved_from_there_Å": 0.78, "in_the_perfect_film_in_r²SCAN": {"C_Q_MHz": 2.6, "η": 0.96}, "C_Q_MHz": {"r²SCAN": 5.16, "LAK": -5.39, "HSE06": 5.22}, "η": {"r²SCAN": 0.96, "LAK": 0.93, "HSE06": 0.96}}, {"nucleus": "⁶⁷Zn of atom 52", "is": "the most changed metal within 4 Å", "neighbours": "O at 1.89, 1.93, 1.99 and 2.07 Å; nearest metal Zn at 2.82 Å", "from_the_defect_Å": 2.58, "in_the_perfect_film": "O at 1.88, 1.95, 1.99 and 2.04 Å; nearest metal Zn at 2.73 Å", "moved_from_there_Å": 0.06, "in_the_perfect_film_in_r²SCAN": {"C_Q_MHz": -19.6, "η": 0.76}, "C_Q_MHz": {"r²SCAN": 22.7, "LAK": 23.3, "HSE06": 23.4}, "η": {"r²SCAN": 0.86, "LAK": 0.85, "HSE06": 0.89}}], "other_atoms_within_4_Å": {"columns": "the atom (and its neighbours), its distance from the defect in Å, C_Q in MHz in the perfect film in r²SCAN, the same here in r²SCAN, LAK and HSE06, and η here in r²SCAN", "rows": ["O 79 (InZn2) 1.90 5.27 4.28 4.01 4.43 0.87", "Zn 50 (4 O) 2.31 -15.5 -20.2 -20.6 -21.0 0.71", "Zn 60 (4 O) 2.35 -22.4 18.6 19.0 19.1 0.11", "O 106 (In2Zn2) 2.63 -1.08 -1.37 -1.30 -1.53 0.52", "O 147 (InZn2) 2.76 5.16 4.91 4.55 5.14 0.51", "Zn 38 (4 O) 2.85 24.7 21.1 21.5 21.6 0.90", "O 119 (In3Zn) 2.86 2.20 2.27 2.27 2.25 0.64", "In 32 (5 O) 2.95 162 181 179 193 0.91", "Zn 71 (4 O) 2.96 21.6 22.1 22.4 22.5 0.41", "O 80 (InZn2) 3.03 3.50 3.41 3.16 3.62 0.44", "In 2 (5 O) 3.28 -182 -152 -152 -162 0.89", "O 110 (Zn4) 3.41 -2.15 1.92 1.83 1.98 0.80", "Zn 37 (4 O) 3.60 25.6 26.5 27.0 27.1 0.74", "O 92 (In2Zn2) 3.68 -2.17 -2.26 -2.11 -2.45 0.82", "O 138 (InZn3) 3.73 2.28 2.28 2.30 2.29 0.77", "O 81 (InZn3) 3.87 -2.66 -2.57 -2.50 -2.68 0.62", "O 116 (In2Zn2) 3.96 2.55 2.58 2.51 2.64 0.78"]}, "run_times": ["r²SCAN ground state, with core levels and field gradients, in VASP, 2 runs (162 to 163 atoms): 746 to 818 s each on 16 vCPUs (AMD EPYC).", "LAK ground state, with core levels and field gradients, in VASP (163 atoms): 784 s on 16 vCPUs (AMD EPYC).", "HSE06 ground state, with core levels and field gradients, in VASP (163 atoms): 3,090 s on 16 vCPUs (Intel Xeon)."]}